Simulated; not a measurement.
{"formula": "Be2Am2GeO7", "space_group": "P-42_1m", "property": "effective masses", "method": {"name": "r²SCAN without spin–orbit coupling or phonons, as the bare bands' conductivity masses, averaged over each edge's carriers at 300 K", "program": "The DFT code and BoltzTraP2 26.3.1"}, "notes": ["A carrier's mass is the harmonic mean over directions.", "The distance to the next band is the least at one k-point, among the states within 0.1 eV of the edge.", "A density-of-states mass is that of one band with both spins which would hold as many carriers.", "The moments are held in their order, which a real crystal may have lost at 300 K. Another order, even of nearly the same energy, can halve or double a heavy mass.", "Values are capped at 50 mₑ. A heavier mass is only rough, and the interpolation's noise can make it far too light.", "In reality an actinide's 5f bands are much changed by spin–orbit coupling and by correlation, which are left out, so the figures for any edge that is made of them are only a rough guide.", "The remaining notes are on the crystal's structure and ground state.", "Nearly all the compounds of Am from which the hull is built are copies of like elements' compounds, so a missing competing phase is likelier than usual.", "A partly filled 5f shell has several states in r²SCAN, and a calculation can end in one that is up to 0.1 eV per atom above the lowest, with another gap and another ranking of the magnetic orders. In our tests against measurement, r²SCAN bound trivalent americium too weakly, by about 0.8 eV for each Am atom, and tetravalent by 0.4. So it can make americium divalent where it really isn't.", "The ground state's moments on americium are the spins alone, without the orbital moments that spin–orbit coupling brings. In trivalent americium, the usual kind, the orbital moment cancels the spin, so americium may really have no moment.", "r²SCAN puts the filled 5f levels of americium too high and the empty ones too low, so the real gap may be much wider than r²SCAN's, as it was by 1.5 to 2 eV in our tests of three dioxides.", "The ground state's two gaps alone don't show whether spin–orbit coupling has inverted the bands.", "With spin–orbit coupling a gap in r²SCAN is usually too narrow, unless the bands are inverted, so it needn't be nearer the real one than the gap without.", "r²SCAN can choose the wrong magnetic order, or give one to a crystal that really has none."], "caution": "Some of these results are doubtful; see the notes after them.", "values": {"electron_mass_mₑ": 12, "electron_masses_by_direction_mₑ": {"in the ab plane": 8.4, "along c": "over 50"}, "electron_density_of_states_mass_mₑ": 9.3, "effective_density_of_conduction_states_at_300_K_per_cm3": 7.2e+20, "conduction_bottom_at": "Z", "distance_to_the_next_conduction_band_of_its_spin_eV": 0.0, "distance_to_the_conduction_bottom_of_the_other_spin_eV": 2.29, "hole_mass_mₑ": 25, "hole_masses_by_direction_mₑ": {"in the ab plane": 25, "along c": 26}, "hole_density_of_states_mass_mₑ": 18, "effective_density_of_valence_states_at_300_K_per_cm3": 1.9e+21, "valence_top_at": "X", "distance_to_the_next_valence_band_of_its_spin_eV": 0.0, "distance_to_the_valence_top_of_the_other_spin_eV": 2.1}, "structure": {"cell": {"a": 7.563, "c": 4.895}, "sites": [["Be", "4e", 0.1341, 0.6341, 0.0408], ["Am", "4e", 0.3405, 0.8405, 0.4999], ["Ge", "2a", 0, 0, 0], ["O", "2c", 0, 0.5, 0.1731], ["O", "4e", 0.142, 0.642, 0.7181], ["O", "8f", 0.077, 0.826, 0.2032]], "relaxed_in": "r²SCAN", "starting_structure": "a guess, made by putting other elements into another crystal's structure, with its cell estimated from like compounds, by learned potentials and a fit to DFT's volumes"}, "ground_state": {"method": "r²SCAN", "program": "dft", "energy_above_hull_meV_per_atom": 0, "magnetic_order": "ferromagnetic", "kind_of_order_is_decided_in_this_method": false}, "notes_on_the_results": {"notes": ["Spin–orbit coupling, which is left out, takes much of r²SCAN's gap, so the real masses may be far from these, and even several times lighter.", "Electrons, whose edge lies at Z: 8.41 mₑ in the ab plane and 340 along c, with a harmonic mean of 12.5. Their density-of-states mass, that of one band with both spins which would hold as many carriers as all their valleys do, is 9.34 mₑ. At the edge's own wavevector, the next band of its spin lies 0.18 eV higher. Among the states within 0.1 eV of the edge, that vertical distance falls to zero. The other spin's edge lies about 2.29 eV higher.", "Two bands of one spin meet at the valence top, to within 5 meV.", "HSE06 puts the valence top at Z, so the holes' masses may differ from these.", "The gap of these bands, 0.56 eV, is well under HSE06's, 3.15, so their edges may be other states than the real ones, or have other shapes.", "The remaining notes are on the crystal's structure and ground state.", "The magnetic order is undecided, since the lowest states are too close to rank with confidence.", "The gap depends on the order: in r²SCAN and on the same k-points, another state, with a net moment of 6.0 μB per formula unit, has a gap that is 0.09 eV wider."], "on_the_method": {"known_error": "We have no test on magnets or on bands as narrow as its electrons' and holes', whose masses depend strongly on the functional, and whose real carriers often hop as small polarons."}}, "run_times": {"this_property": ["r²SCAN single point with band energies, 6 runs (24 atoms, 128 k-points, spin-polarised): from 79 s (bands at 30 k-points) to 6.4 min (bands at 320 k-points) on 16 vCPUs (Intel Xeon), summing to 20 min.", "BoltzTraP2, band interpolation and Boltzmann transport (24 atoms, 20 bands, 186 irreducible k-points): 6 s on 4 vCPUs (AMD EPYC).", "Together these used 5.2 vCPU-hours."]}}